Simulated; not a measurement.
{"formula": "Mg2ZnSn2", "space_group": "Ibam", "property": "orbital make-up of the electronic states", "method": {"name": "r²SCAN, with Löwdin's projections of the states", "program": "our DFT code", "known_error": "In our tests on 61 crystals, our DFT code and VASP agreed within 0.05 eV on a centre and 1 point on a share nine times in ten, but another choice of orbitals often changes a share by 10 to 60% of itself, and typically moves a centre by 0.1 eV, or by 0.3 for an early metal's d and 0.7 for a metal's p."}, "notes": ["Our DFT code projects the states on free atoms' orbitals, made orthogonal by Löwdin's method, and our own script averages over energy, so counts and shares are approximate.", "A shell's centre is the mean energy of the middle 80% of its filled states, over all its element's atoms, and its marks are the means around their 10% and 90% points. Its count includes its share of the bonds, so a formally empty shell has one too.", "In our tests against measurement (in arXiv:1505.05245 and arXiv:2007.11150), r²SCAN put the d states of Zn and Cd 1.6 to 3.2 eV too high.", "Energies are from the Fermi level, and states are counted down to −17 eV. A shell may have gaps between its marks, so its centre is a mean and needn't be a level. Weight in a distant band can pull a mark far out, and the centre too.", "Densities of states are of both spins, and are converged to about 5%, except beside narrow peaks and in dips. Those at the Fermi level are averaged over about 0.1 eV, so beside a steep edge they take in its tail.", "The rest of the states lies in shells that aren't named, such as most elements' outer s, or in no orbital, as between the atoms. Most metals' empty p shells aren't projected on, so their neighbours' counts and shares take in part of that weight.", "These states are calculated without spin–orbit coupling, which would split Sn 5p.", "The remaining notes are on the crystal's structure and ground state.", "r²SCAN puts grey tin, the reference for Sn, about 0.1 eV per atom too far below white tin, the metal (against the real difference in Mehl et al., arXiv:2010.07168). So a metal's formation energy can be about 0.1 eV too high for each Sn atom, as our fit to measured intermetallics also finds, with a wide scatter. That changes its energy above the hull only where elemental Sn is a competing phase."], "values": {"filled_shells": {"Zn 3d": {"electrons_per_atom": 10.0, "centre_eV": -7.69, "lower_mark_eV": -8.1, "upper_mark_eV": -7.3}, "Sn 5s": {"electrons_per_atom": 1.8, "centre_eV": -7.08, "lower_mark_eV": -9.1, "upper_mark_eV": -2.7}, "Sn 5p": {"electrons_per_atom": 3.5, "centre_eV": -2.42, "lower_mark_eV": -5.7, "upper_mark_eV": -0.4}}, "states_at_the_fermi_level_per_eV_per_atom": 0.36, "mean_states_per_eV_per_atom_in_ranges_from_the_fermi_level": {"−1.5 to 0 eV": 0.45, "−0.3 to 0 eV": 0.44, "0 to 0.3 eV": 0.36, "0 to 1.5 eV": 0.31}, "shares_at_the_fermi_level_percent": {"Sn 5p": 74, "Sn 5s": 4, "Zn 3d": 1, "the rest": 21}, "states_at_the_fermi_level_per_eV_per_atom_of_its_element": {"Zn 3d": 0.01, "Sn 5s": 0.039, "Sn 5p": 0.66}}, "structure": {"cell": {"a": 6.843, "b": 11.814, "c": 5.667}, "sites": [["Mg", "8j", 0.1577, 0.4047, 0], ["Zn", "4a", 0, 0, 0.25], ["Sn", "8j", 0.228, 0.1565, 0]], "relaxed_in": "r²SCAN", "starting_structure": "a calculated one from the Alexandria database"}, "ground_state": {"method": "r²SCAN", "program": "our DFT code", "energy_above_hull_meV_per_atom": 135, "magnetic_order": "none"}, "notes_on_the_results": {"notes": ["Within 1.5 eV of the Fermi level the density of states, per eV and atom and averaged over about 0.1 eV, is highest (0.48) at −0.25 eV. Within 1.5 eV of the Fermi level it is lowest (0.26) at +1.35 eV."]}, "run_times": {"this_property": ["Our DFT code, r²SCAN single point with density of states (10 atoms, 7×7×7 k-mesh, 13×13×13 k-mesh for the density of states): 22 s on 16 vCPUs (AMD EPYC)."]}}